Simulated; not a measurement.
{"material": "amorphous Al₁O₀.₃₃N₀.₇₈ on monolayer MoS₂", "family": "amorphous insulators on monolayer channels", "design": {"channel": "MoS2", "host": "Al", "guest": null, "share": 0.3, "nitrogen": 0.7}, "what": "one periodic stack of amorphous Al₁O₀.₃₃N₀.₇₈ and monolayer MoS₂, with two interfaces", "formula": "Al72Mo12H8N58O25S24", "method": "A stack is periodic, with one perfect trigonal prismatic sheet of 12 formula units between the two faces of a film of the insulator. The film was melted and quenched alone by the learned potential PET-MAD, with every mass set to 25 u, and four hydrogens on each face, which extra anions balance (two H₂O in an oxide). Restraints kept it within 21 Å, the anions apart, and each hydrogen on an anion near its face. That potential, with D3's dispersion, laid the sheet on the film and set the stack's height. Then r²SCAN+rVV10 relaxed its atoms for up to about eight steps at Γ, and r²SCAN at one other k-point lined up the sheet and the film's middle by the potentials at their atoms. The insulator's edges are medians over 6 cells of the glass alone, which PET-MAD quenched and r²SCAN relaxed. They are from PBE0 with 1/ε∞ of exact exchange, in one snapshot of PET-MAD's zero-point and 300 K vibrations. The sheet is cut from the 2H crystal, as r²SCAN+rVV10 relaxes that. Its edges are the free sheet's in HSE06, each moved as spin–orbit coupling moves r²SCAN's. The code is our DFT code, but for the crystal, the spin–orbit shifts and the glass's ε∞, which are VASP's.", "check_against_measurements": {"summary": "This method failed its check, against 20 barriers for holes by photoemission on MoS₂ and WS₂ of one or more layers. A change of insulator was 1.31 eV off (root mean square), where 0.5 was allowed and predicting no change gives 1.28. The values were 1.0 eV off, and the worst, one each of TiO₂ and ZnO, 2.5 eV. Three changes of channel on silica were 0.95 eV off, against 0.57. Six conduction edges by internal photoemission were from 0.4 eV too low to 1.4 eV too high. These figures are from before hydrogen was tethered to the anions in the melt. The channel's gap, which the barrier for electrons subtracts, is unchecked, as are the density, the permittivity and the bonds.", "properties": {}}, "caveats": ["The barriers rest on the dipoles of the film's faces, which the potential and the assumed amount of hydrogen set, and the standard errors leave that out. The potential feels no long-range field, and nothing keeps a film unpolarised. So a stack's barriers are for the film's middle, between faces whose own can differ by 2 eV. An insulator that is grown on a sheet may meet it quite differently, and its screening of the sheet's gap isn't included.", "A stack has a gap if r²SCAN gives it over 0.3 eV at its one k-point. The others are averaged in, and the mean is unsound if they are the majority.", "By our own rule, a cell is partly crystallised if its cations' strongest Bragg peak is over half a perfect crystal's. Glassy ones have 0.15 to 0.4 of it, and some lie between.", "The hybrid's gaps of these glasses can miss those of real films by about 2 eV either way. Silica's is 9.9 eV against a measured 8.9 (Afanas'ev and Stesmans, 2000).", "The quick quench leaves defects in some films, such as molecules of water, or silicon with under four anions."], "this_stack": {"electron_barrier_ev": 0.895, "hole_barrier_ev": 1.378, "r2scan_gap_at_one_k_point_ev": 1.575}, "mean_of_all_stacks": {"electron_barrier_ev": 1.55, "hole_barrier_ev": 0.725, "percent_with_a_gap": 93.75}, "partly_crystallised": false, "strongest_bragg_peak_of_the_cations": 0.152, "closest_pair_across_without_hydrogen": {"atoms": "S–O", "angstrom": 2.83}, "hydrogens_on_no_anion": 0, "oxygens_with_two_or_more_hydrogens": 0, "quench_ps": 13.8, "structure_from_learned_potential": {"lattice_angstrom": [[11.0, 0.0, 0.0], [-5.5, 9.526, 0.0], [0.0, 0.0, 26.75]], "sites_fractional": [["Mo", 0.181, 0.6886, 0.0554], ["S", 0.8486, 0.3547, 0.9968], ["S", 0.85, 0.3598, 0.1121], ["Mo", 0.349, 0.0213, 0.0558], ["S", 0.0163, 0.6903, 0.9967], ["S", 0.0142, 0.6872, 0.1134], ["Mo", 0.1832, 0.1882, 0.0557], ["S", 0.8485, 0.8555, 0.999], ["S", 0.8494, 0.8542, 0.1141], ["Mo", 0.3484, 0.5209, 0.0556], ["S", 0.0157, 0.1872, 0.9977], ["S", 0.017, 0.1904, 0.114], ["Mo", 0.5132, 0.8519, 0.0551], ["S", 0.182, 0.5222, 0.9971], ["S", 0.181, 0.5224, 0.1133], ["Mo", 0.5149, 0.3548, 0.0552], ["S", 0.1827, 0.0216, 0.9977], ["S", 0.1829, 0.022, 0.1139], ["Mo", 0.6813, 0.6884, 0.0552], ["S", 0.3483, 0.3543, 0.9973], ["S", 0.3493, 0.3549, 0.1135], ["Mo", 0.85, 0.0209, 0.0563], ["S", 0.5144, 0.6872, 0.997], ["S", 0.5143, 0.6873, 0.1134], ["Mo", 0.6823, 0.1887, 0.0557], ["S", 0.348, 0.855, 0.9972], ["S", 0.348, 0.854, 0.1133], ["Mo", 0.8492, 0.5238, 0.0541], ["S", 0.5155, 0.1877, 0.9976], ["S", 0.5163, 0.1893, 0.1141], ["Mo", 0.0158, 0.8546, 0.0557], ["S", 0.6808, 0.522, 0.9966], ["S", 0.6822, 0.5227, 0.1123], ["Mo", 0.0155, 0.3559, 0.0551], ["S", 0.6826, 0.0206, 0.9979], ["S", 0.6809, 0.0173, 0.1128], ["O", 0.107, 0.3888, 0.5528], ["Al", 0.6163, 0.0108, 0.5693], ["N", 0.7067, 0.9812, 0.431], ["N", 0.1867, 0.256, 0.3055], ["Al", 0.1221, 0.2792, 0.6045], ["Al", 0.256, 0.8191, 0.3659], ["N", 0.1888, 0.1584, 0.6199], ["Al", 0.1622, 0.0327, 0.5668], ["O", 0.1627, 0.4671, 0.3804], ["Al", 0.2356, 0.6061, 0.2338], ["N", 0.9969, 0.2846, 0.4585], ["Al", 0.8005, 0.1666, 0.4568], ["O", 0.2792, 0.8657, 0.6392], ["O", 0.7326, 0.7627, 0.646], ["N", 0.767, 0.1292, 0.5292], ["Al", 0.7068, 0.4238, 0.8116], ["Al", 0.2464, 0.2805, 0.7633], ["O", 0.9758, 0.8923, 0.7963], ["O", 0.4124, 0.4938, 0.3774], ["N", 0.3254, 0.7209, 0.8136], ["N", 0.4123, 0.7298, 0.2768], ["N", 0.67, 0.3999, 0.664], ["Al", 0.6745, 0.0504, 0.7354], ["Al", 0.0754, 0.4938, 0.3293], ["N", 0.0815, 0.4348, 0.2633], ["Al", 0.7979, 0.3084, 0.5476], ["O", 0.9063, 0.6065, 0.4069], ["O", 0.5727, 0.069, 0.3541], ["N", 0.8723, 0.8296, 0.898], ["Al", 0.1164, 0.932, 0.7505], ["Al", 0.6298, 0.4389, 0.5323], ["Al", 0.4313, 0.5296, 0.502], ["O", 0.2676, 0.4418, 0.473], ["N", 0.7014, 0.8179, 0.2335], ["N", 0.007, 0.8785, 0.5993], ["N", 0.3986, 0.7812, 0.388], ["Al", 0.5952, 0.3998, 0.2813], ["Al", 0.5812, 0.5735, 0.348], ["N", 0.4286, 0.1504, 0.6679], ["Al", 0.4157, 0.7881, 0.4909], ["Al", 0.451, 0.1093, 0.5099], ["N", 0.0201, 0.6775, 0.8515], ["Al", 0.5663, 0.31, 0.4114], ["N", 0.7878, 0.5823, 0.5699], ["Al", 0.7706, 0.2278, 0.3527], ["O", 0.3199, 0.9321, 0.3116], ["N", 0.4037, 0.2057, 0.3696], ["Al", 0.0547, 0.2756, 0.3945], ["N", 0.5074, 0.6944, 0.4703], ["N", 0.4199, 0.7055, 0.7025], ["Al", 0.6992, 0.8318, 0.4673], ["Al", 0.0042, 0.0135, 0.6438], ["Al", 0.0305, 0.6111, 0.7305], ["N", 0.6988, 0.5876, 0.8331], ["Al", 0.3743, 0.8711, 0.2558], ["N", 0.7204, 0.4191, 0.2273], ["N", 0.4846, 0.9951, 0.7366], ["Al", 0.6101, 0.7605, 0.7035], ["O", 0.9284, 0.9485, 0.3249], ["N", 0.5797, 0.3263, 0.76], ["N", 0.7854, 0.8687, 0.5339], ["O", 0.6563, 0.4463, 0.4647], ["Al", 0.4423, 0.9911, 0.6674], ["Al", 0.5523, 0.5601, 0.7914], ["N", 0.7772, 0.3608, 0.8584], ["N", 0.8791, 0.3717, 0.6117], ["Al", 0.8211, 0.1985, 0.6473], ["N", 0.9144, 0.4617, 0.5048], ["Al", 0.0732, 0.487, 0.6006], ["Al", 0.4466, 0.1152, 0.322], ["Al", 0.4423, 0.1452, 0.742], ["N", 0.1755, 0.2024, 0.4128], ["Al", 0.2953, 0.1992, 0.6762], ["N", 0.8972, 0.692, 0.2941], ["O", 0.5492, 0.5388, 0.2802], ["Al", 0.221, 0.3771, 0.2561], ["N", 0.6487, 0.622, 0.7296], ["Al", 0.8328, 0.7341, 0.6962], ["Al", 0.9077, 0.2784, 0.2467], ["N", 0.7327, 0.9266, 0.7381], ["N", 0.0497, 0.2027, 0.7583], ["Al", 0.7436, 0.3582, 0.7232], ["N", 0.173, 0.7942, 0.7511], ["Al", 0.5431, 0.9697, 0.4104], ["Al", 0.9509, 0.489, 0.8377], ["N", 0.1977, 0.7511, 0.2282], ["N", 0.3598, 0.4523, 0.8006], ["Al", 0.5763, 0.2375, 0.6246], ["Al", 0.8886, 0.0655, 0.551], ["Al", 0.8196, 0.9509, 0.38], ["N", 0.8785, 0.481, 0.7685], ["Al", 0.9245, 0.0061, 0.754], ["Al", 0.0723, 0.7326, 0.2754], ["N", 0.335, 0.5164, 0.2145], ["Al", 0.5044, 0.6489, 0.2425], ["Al", 0.6384, 0.2071, 0.2353], ["N", 0.6189, 0.0785, 0.6314], ["O", 0.4836, 0.4546, 0.5441], ["Al", 0.2593, 0.536, 0.8149], ["Al", 0.8022, 0.796, 0.2927], ["N", 0.7227, 0.2669, 0.421], ["N", 0.0093, 0.7786, 0.4934], ["Al", 0.9579, 0.6312, 0.536], ["Al", 0.9798, 0.7827, 0.4241], ["Al", 0.3345, 0.5839, 0.4142], ["O", 0.7589, 0.2277, 0.286], ["Al", 0.845, 0.5533, 0.3438], ["Al", 0.8194, 0.4521, 0.4467], ["N", 0.2247, 0.6764, 0.4851], ["Al", 0.9987, 0.1232, 0.3068], ["N", 0.1858, 0.8975, 0.4135], ["N", 0.9302, 0.1272, 0.6181], ["Al", 0.3031, 0.2987, 0.3593], ["N", 0.5456, 0.999, 0.2254], ["O", 0.8987, 0.4236, 0.3443], ["N", 0.8698, 0.8653, 0.4321], ["Al", 0.8271, 0.5099, 0.6289], ["Al", 0.2878, 0.5156, 0.6933], ["Al", 0.2827, 0.8217, 0.5745], ["N", 0.8089, 0.2308, 0.7164], ["O", 0.7831, 0.1973, 0.1975], ["Al", 0.8057, 0.76, 0.5856], ["O", 0.4572, 0.8508, 0.557], ["Al", 0.1806, 0.7518, 0.8189], ["N", 0.5976, 0.256, 0.5527], ["O", 0.1199, 0.5019, 0.7241], ["N", 0.3556, 0.3808, 0.6998], ["O", 0.1803, 0.4413, 0.6384], ["O", 0.1252, 0.6742, 0.3315], ["N", 0.2629, 0.1184, 0.7484], ["Al", 0.2712, 0.0994, 0.4169], ["Al", 0.195, 0.8346, 0.4798], ["N", 0.653, 0.4539, 0.3524], ["N", 0.0675, 0.0946, 0.5214], ["N", 0.1008, 0.6636, 0.5846], ["Al", 0.0902, 0.4649, 0.4925], ["N", 0.6643, 0.7704, 0.3446], ["Al", 0.9496, 0.9081, 0.4968], ["Al", 0.7296, 0.0142, 0.222], ["N", 0.9001, 0.1582, 0.3579], ["N", 0.9835, 0.9229, 0.7033], ["Al", 0.5037, 0.7796, 0.3346], ["Al", 0.9008, 0.7498, 0.8426], ["O", 0.9116, 0.1145, 0.2495], ["N", 0.4949, 0.2157, 0.2667], ["N", 0.281, 0.9698, 0.5376], ["O", 0.4644, 0.9694, 0.4705], ["N", 0.9432, 0.6498, 0.6755], ["Al", 0.3639, 0.7975, 0.7495], ["O", 0.0731, 0.4327, 0.8203], ["Al", 0.0815, 0.7795, 0.634], ["Al", 0.9922, 0.334, 0.7561], ["O", 0.4122, 0.1914, 0.4625], ["Al", 0.5507, 0.4362, 0.7049], ["Al", 0.136, 0.2423, 0.4759], ["H", 0.8233, 0.4943, 0.2281], ["H", 0.7475, 0.8012, 0.2029], ["H", 0.6847, 0.4412, 0.1953], ["H", 0.5193, 0.9887, 0.1882], ["H", 0.6717, 0.5692, 0.8701], ["H", 0.7414, 0.3185, 0.8924], ["H", 0.9604, 0.9172, 0.9095], ["H", 0.7965, 0.8564, 0.8968]]}, "structure_after_r2scan": {"lattice_angstrom": [[11.0, 0.0, 0.0], [-5.5, 9.526, 0.0], [0.0, 0.0, 26.75]], "sites_fractional": [["Mo", 0.1625, 0.7463, 0.0483], ["S", 0.8311, 0.4148, 0.9895], ["S", 0.8301, 0.4132, 0.1059], ["Mo", 0.3298, 0.0798, 0.0475], ["S", 0.9967, 0.7478, 0.9897], ["S", 0.9964, 0.7462, 0.1071], ["Mo", 0.1633, 0.2466, 0.0473], ["S", 0.8293, 0.9155, 0.9917], ["S", 0.8292, 0.9145, 0.1075], ["Mo", 0.3297, 0.5788, 0.0477], ["S", 0.9954, 0.2463, 0.9895], ["S", 0.9985, 0.248, 0.1065], ["Mo", 0.4951, 0.9124, 0.0467], ["S", 0.163, 0.5801, 0.9894], ["S", 0.164, 0.5795, 0.1065], ["Mo", 0.4965, 0.4134, 0.0474], ["S", 0.1617, 0.0783, 0.9894], ["S", 0.1645, 0.081, 0.1063], ["Mo", 0.6628, 0.747, 0.0485], ["S", 0.3297, 0.413, 0.9886], ["S", 0.3298, 0.412, 0.1055], ["Mo", 0.8293, 0.0815, 0.0489], ["S", 0.4969, 0.7454, 0.9892], ["S", 0.4948, 0.7465, 0.1063], ["Mo", 0.6629, 0.2471, 0.0473], ["S", 0.3278, 0.9121, 0.989], ["S", 0.3302, 0.9137, 0.106], ["Mo", 0.8306, 0.5812, 0.0478], ["S", 0.4964, 0.2468, 0.9889], ["S", 0.4963, 0.2467, 0.106], ["Mo", 0.9961, 0.913, 0.0487], ["S", 0.6643, 0.5821, 0.9894], ["S", 0.6627, 0.5794, 0.1065], ["Mo", 0.9972, 0.4136, 0.048], ["S", 0.6637, 0.0803, 0.9889], ["S", 0.6587, 0.0783, 0.1049], ["O", 0.1109, 0.3756, 0.5551], ["Al", 0.6221, 0.9943, 0.5717], ["N", 0.7128, 0.97, 0.4323], ["N", 0.1956, 0.2466, 0.3059], ["Al", 0.1271, 0.2667, 0.6072], ["Al", 0.2619, 0.8082, 0.3671], ["N", 0.1929, 0.1447, 0.622], ["Al", 0.166, 0.019, 0.5688], ["O", 0.1668, 0.4553, 0.3819], ["Al", 0.2424, 0.5977, 0.2347], ["N", 0.0017, 0.2715, 0.4605], ["Al", 0.8052, 0.155, 0.4588], ["O", 0.2831, 0.8529, 0.6415], ["O", 0.7375, 0.749, 0.6483], ["N", 0.7713, 0.1161, 0.5312], ["Al", 0.7084, 0.4089, 0.8133], ["Al", 0.25, 0.2656, 0.7657], ["O", 0.9784, 0.8752, 0.7986], ["O", 0.4176, 0.4839, 0.3792], ["N", 0.3286, 0.7055, 0.817], ["N", 0.42, 0.7211, 0.2778], ["N", 0.6735, 0.3849, 0.6662], ["Al", 0.6786, 0.0357, 0.738], ["Al", 0.0801, 0.4829, 0.3306], ["N", 0.0887, 0.4259, 0.2646], ["Al", 0.8021, 0.2953, 0.5498], ["O", 0.9102, 0.5943, 0.4085], ["O", 0.5792, 0.059, 0.3559], ["N", 0.8638, 0.8094, 0.899], ["Al", 0.1203, 0.9172, 0.7531], ["Al", 0.6341, 0.4264, 0.5346], ["Al", 0.4374, 0.5164, 0.503], ["O", 0.2727, 0.4282, 0.4749], ["N", 0.7093, 0.8083, 0.2347], ["N", 0.0114, 0.8651, 0.6013], ["N", 0.4043, 0.7699, 0.3892], ["Al", 0.5987, 0.3891, 0.2819], ["Al", 0.5862, 0.5627, 0.3494], ["N", 0.4326, 0.1361, 0.6702], ["Al", 0.4208, 0.7746, 0.4929], ["Al", 0.4555, 0.0962, 0.5116], ["N", 0.0218, 0.6604, 0.8547], ["Al", 0.5705, 0.2972, 0.4134], ["N", 0.7925, 0.5698, 0.572], ["Al", 0.7769, 0.2169, 0.3538], ["O", 0.328, 0.922, 0.3131], ["N", 0.4095, 0.1954, 0.3709], ["Al", 0.0594, 0.2639, 0.3964], ["N", 0.513, 0.6819, 0.4718], ["N", 0.4233, 0.6898, 0.706], ["Al", 0.7051, 0.8208, 0.4689], ["Al", 0.0081, 0.9996, 0.6462], ["Al", 0.0334, 0.5963, 0.7329], ["N", 0.6994, 0.5711, 0.8351], ["Al", 0.3813, 0.8621, 0.2566], ["N", 0.7191, 0.4078, 0.2257], ["N", 0.4885, 0.9802, 0.739], ["Al", 0.6133, 0.7458, 0.7061], ["O", 0.9354, 0.9381, 0.3263], ["N", 0.5826, 0.3114, 0.7616], ["N", 0.7909, 0.8572, 0.5359], ["O", 0.6606, 0.4347, 0.4668], ["Al", 0.4467, 0.9771, 0.6699], ["Al", 0.5537, 0.5458, 0.7936], ["N", 0.7767, 0.3403, 0.8593], ["N", 0.8833, 0.359, 0.6138], ["Al", 0.8255, 0.1857, 0.6497], ["N", 0.9188, 0.4486, 0.5068], ["Al", 0.0776, 0.4744, 0.603], ["Al", 0.4529, 0.1046, 0.3235], ["Al", 0.4456, 0.1302, 0.7441], ["N", 0.1811, 0.1914, 0.4138], ["Al", 0.2988, 0.1841, 0.6787], ["N", 0.9024, 0.6798, 0.2952], ["O", 0.5516, 0.5271, 0.2819], ["Al", 0.229, 0.3691, 0.2568], ["N", 0.652, 0.6073, 0.732], ["Al", 0.8368, 0.7198, 0.6988], ["Al", 0.9161, 0.2691, 0.2469], ["N", 0.7365, 0.9119, 0.7404], ["N", 0.0532, 0.1871, 0.7601], ["Al", 0.7467, 0.3436, 0.7255], ["N", 0.1757, 0.7785, 0.7543], ["Al", 0.5486, 0.9575, 0.4119], ["Al", 0.9513, 0.4724, 0.8397], ["N", 0.2049, 0.7419, 0.2296], ["N", 0.3619, 0.4366, 0.8033], ["Al", 0.5798, 0.2227, 0.6267], ["Al", 0.8957, 0.0551, 0.5527], ["Al", 0.8264, 0.9407, 0.3815], ["N", 0.8801, 0.4683, 0.7708], ["Al", 0.9281, 0.991, 0.7565], ["Al", 0.0779, 0.7218, 0.2761], ["N", 0.3411, 0.5084, 0.2149], ["Al", 0.5107, 0.6392, 0.2434], ["Al", 0.6463, 0.1964, 0.236], ["N", 0.6229, 0.0645, 0.6331], ["O", 0.4887, 0.4437, 0.5465], ["Al", 0.2617, 0.52, 0.8186], ["Al", 0.8094, 0.7851, 0.2938], ["N", 0.7289, 0.2563, 0.4226], ["N", 0.0148, 0.7653, 0.4949], ["Al", 0.9625, 0.6185, 0.538], ["Al", 0.9856, 0.7712, 0.4255], ["Al", 0.3373, 0.5736, 0.4161], ["O", 0.7664, 0.2157, 0.2865], ["Al", 0.8494, 0.5421, 0.3452], ["Al", 0.8241, 0.4408, 0.4486], ["N", 0.2303, 0.6612, 0.485], ["Al", 0.0073, 0.1133, 0.3081], ["N", 0.1913, 0.886, 0.415], ["N", 0.935, 0.1146, 0.6203], ["Al", 0.3091, 0.2891, 0.3606], ["N", 0.5538, 0.9882, 0.2253], ["O", 0.9032, 0.4125, 0.345], ["N", 0.8757, 0.854, 0.4339], ["Al", 0.8296, 0.4958, 0.6311], ["Al", 0.2917, 0.5006, 0.6959], ["Al", 0.2877, 0.8096, 0.5771], ["N", 0.8134, 0.217, 0.719], ["O", 0.7922, 0.1882, 0.1976], ["Al", 0.8107, 0.7481, 0.588], ["O", 0.4609, 0.8364, 0.5589], ["Al", 0.1828, 0.7354, 0.8222], ["N", 0.6016, 0.2435, 0.5547], ["O", 0.1218, 0.4863, 0.7263], ["N", 0.3587, 0.3659, 0.702], ["O", 0.1848, 0.4288, 0.6407], ["O", 0.1304, 0.6635, 0.3327], ["N", 0.2665, 0.1038, 0.7505], ["Al", 0.2764, 0.0882, 0.4181], ["Al", 0.2003, 0.8212, 0.4812], ["N", 0.6572, 0.4423, 0.3531], ["N", 0.0723, 0.081, 0.5227], ["N", 0.1066, 0.6512, 0.5862], ["Al", 0.0947, 0.4512, 0.4946], ["N", 0.6708, 0.7601, 0.3459], ["Al", 0.9542, 0.8942, 0.4986], ["Al", 0.7387, 0.005, 0.2251], ["N", 0.9063, 0.1464, 0.3592], ["N", 0.9879, 0.9086, 0.7056], ["Al", 0.5092, 0.7683, 0.3358], ["Al", 0.9021, 0.7322, 0.8448], ["O", 0.9206, 0.106, 0.2509], ["N", 0.5029, 0.2041, 0.268], ["N", 0.2855, 0.956, 0.5395], ["O", 0.4695, 0.9559, 0.4722], ["N", 0.947, 0.6353, 0.6775], ["Al", 0.3677, 0.7822, 0.7527], ["O", 0.0743, 0.4169, 0.8224], ["Al", 0.0852, 0.7656, 0.6361], ["Al", 0.9965, 0.3183, 0.7586], ["O", 0.4178, 0.1784, 0.464], ["Al", 0.5537, 0.4211, 0.7071], ["Al", 0.1415, 0.2295, 0.4773], ["H", 0.8207, 0.4862, 0.2232], ["H", 0.7556, 0.7937, 0.2037], ["H", 0.6733, 0.4191, 0.1941], ["H", 0.5313, 0.9801, 0.1877], ["H", 0.6722, 0.5532, 0.8721], ["H", 0.742, 0.3062, 0.8942], ["H", 0.942, 0.9082, 0.9069], ["H", 0.7754, 0.8162, 0.8966]]}, "definitions": "The barrier for holes is the channel's valence edge less the insulator's, and that for electrons is the insulator's conduction edge less the channel's. By our own rule, the glass's valence edge passes over one filled level for every 20 anions, which in oxides usually puts it 0.2 to 0.7 eV under the highest, and with nitrogen can put it further. Its conduction edge passes over up to as many empty levels that are spread over fewer than ten atoms.", "run_times": ["r²SCAN and HSE06 on the channel in our DFT code, 2 runs (3 to 12 atoms): 8 to 30 s each on 16 vCPUs (AMD EPYC, Intel Xeon).", "melt, quench and vibrations of the glass with PET-MAD, 6 runs (135 atoms): 2,981 to 3,969 s each on 4 vCPUs (AMD EPYC).", "r²SCAN relaxation of the glass in our DFT code, 6 runs (135 atoms): 101 to 313 s each on 16 vCPUs (AMD EPYC, Intel Xeon).", "levels of the glass in our DFT code, once with HSE06 and twice with dielectric-dependent PBE0, 6 runs (135 atoms): 125 to 267 s each on 16 vCPUs (AMD EPYC).", "melt and quench of the film with PET-MAD, 16 runs (163 atoms): 945 to 3,179 s each on 4 vCPUs (AMD EPYC, Intel Xeon).", "relaxation of the sheet on the film with PET-MAD and D3, 16 runs (199 atoms): 350 to 1,351 s each on 4 vCPUs (AMD EPYC, Intel Xeon).", "r²SCAN+rVV10 relaxation of the stack in our DFT code, 16 runs (199 atoms): 61 to 206 s each on 16 vCPUs (AMD EPYC, Intel Xeon)."]}